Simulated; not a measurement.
{"formula": "NbSe2Br2", "space_group": "C2/m", "property": "lattice thermal conductivity", "of": {"temperature_K": 600}, "method": {"name": "the phonons' Boltzmann equation with three-phonon, four-phonon and isotope scattering, and wave-like tunnelling between branches, on forces from r²SCAN+rVV10", "program": "The DFT code, phono3py 4.13 and FourPhonon 1.3, with our own scripts for the force constants", "known_error": "In our test of r²SCAN+rVV10 near 300 K on 14 crystals of layers or chains, and none of molecules, it was typically a factor of 1.4 from the measured value, and mostly too high."}, "notes": ["The conductivity is a mean over directions, for the perfect lattice as it is at 0 K, whether or not that survives to this temperature.", "The force constants were fitted to the forces in 142 randomly displaced supercells, with Born charges found by perturbation theory with r²SCAN.", "Across weak bonds the value is the least sure: in three layered crystals, other random supercells moved it by 11 to 24%, and the ratio of the best direction to the worst by up to 37%.", "The strongest bonds set the cubic forces' share, which says little of a loosely held atom.", "The carriers' medians are weighted by the heat that each mode carries, and that of the free path needn't be the product of the other two. These medians follow whichever modes still carry the heat, so more scattering can raise them.", "The carriers' speed along a direction is only its part that way, and the figures that name no direction are of the mean.", "Branches are counted from the lowest at each wavevector.", "The phonons' mesh has 990 wavevectors, and a listed mode's share of the heat is that of all its equivalent wavevectors together. The modes nearest Γ also stand for the longer waves that the mesh misses, so their shares, and those of the lowest frequencies, depend on the mesh.", "Tunnelling between branches is in the conductivity, and is left out of the shares of the heat and of the medians.", "An element's sites are numbered in the order in which the structure lists them.", "Wavevectors q are in the reciprocal axes of the conventional cell."], "caution": "The crystal's structure or ground state is in some doubt; see the notes after the results.", "values": {"conductivity_W_per_m_K": 1.8, "conductivity_by_axis_W_per_m_K": {"a": 1.9, "b": 2.9, "c": 0.62}, "principal_conductivities_W_per_m_K": [0.41, 1.9, 2.9], "isotopically_pure_conductivity_W_per_m_K": 1.8, "conductivity_in_100_nm_grains_W_per_m_K": 1.3, "conductivity_by_axis_within_one_100_nm_grain_W_per_m_K": {"a": 1.5, "b": 2.2, "c": 0.47}, "frequency_below_which_heat_is_carried_in_100_nm_grains_cm-1": {"50%": 41, "90%": 79}, "percent_of_heat_by_the_lowest_three_branches_in_100_nm_grains": 81, "lattice_thermal_diffusivity_mm2_per_s": 1.1, "isochoric_heat_capacity_MJ_per_m3_K": 1.58, "heat_carriers": {"median_free_path_nm": 23, "median_speed_km_per_s": 2.2, "median_lifetime_ps": 8.7, "percent_of_heat_capacity_that_carries_half_the_heat": 1.2}, "heat_carriers_along_the_best_direction": {"median_speed_km_per_s": 2.1, "median_lifetime_ps": 8.7, "percent_of_heat_capacity_that_carries_half_the_heat": 0.7}, "heat_carriers_along_the_worst_direction": {"median_speed_km_per_s": 1.2, "median_lifetime_ps": 21, "percent_of_heat_capacity_that_carries_half_the_heat": 0.14}, "frequency_below_which_heat_is_carried_cm-1": {"50%": 35, "90%": 73}, "percent_of_heat_by_frequency_cm-1": {"0 to 20": 19, "20 to 30": 18, "30 to 40": 19, "40 to 50": 17, "50 to 60": 11, "60 to 70": 4, "70 to 80": 4, "80 to 90": 3, "over 90": 4}, "percent_of_heat_by_branch": {"1": 20, "2": 28, "3": 37, "4": 4, "5": 4, "6": 2, "7 to 30": 6}, "modes_that_carry_the_most_heat": [{"branch": 3, "at": "q = (0, 1/5, 1/9)", "equivalent_wavevectors": 4, "frequency_cm-1": 25, "speed_km_per_s": 3.9, "lifetime_ps": 27, "percent_of_heat": 2.7}, {"branch": 3, "at": "q = (0, 1/5, 0)", "equivalent_wavevectors": 2, "frequency_cm-1": 24, "speed_km_per_s": 4.2, "lifetime_ps": 37, "percent_of_heat": 2.7}, {"branch": 3, "at": "q = (1/11, 0, 0)", "equivalent_wavevectors": 2, "frequency_cm-1": 17, "speed_km_per_s": 3.6, "lifetime_ps": 40, "percent_of_heat": 1.6}, {"branch": 2, "at": "q = (1/11, 1/5, 0)", "equivalent_wavevectors": 4, "frequency_cm-1": 16, "speed_km_per_s": 2.3, "lifetime_ps": 47, "percent_of_heat": 1.6}, {"branch": 3, "at": "q = (1/11, 1/5, 0)", "equivalent_wavevectors": 4, "frequency_cm-1": 31, "speed_km_per_s": 4.1, "lifetime_ps": 14, "percent_of_heat": 1.5}, {"branch": 3, "at": "q = (1/11, 1/5, −1/9)", "equivalent_wavevectors": 4, "frequency_cm-1": 32, "speed_km_per_s": 4.1, "lifetime_ps": 14, "percent_of_heat": 1.5}, {"branch": 3, "at": "q = (1/11, 0, −1/9)", "equivalent_wavevectors": 2, "frequency_cm-1": 18, "speed_km_per_s": 3.4, "lifetime_ps": 28, "percent_of_heat": 1.2}, {"branch": 2, "at": "q = (1/11, 1/5, −1/9)", "equivalent_wavevectors": 4, "frequency_cm-1": 16, "speed_km_per_s": 2.2, "lifetime_ps": 34, "percent_of_heat": 1.1}], "heat_capacity_weighted_anharmonic_linewidth_percent_of_frequency": 3.4, "cubic_forces_at_classical_thermal_displacements_percent_of_harmonic": 22, "four_phonon_percent_of_heat_carrying_phonons_scattering": 12, "tunnelling_percent_of_conductivity": 6}, "structure": {"cell": {"a": 6.666, "b": 11.697, "c": 7.106, "beta": 111.7}, "sites": [["Nb", "4g", 0, 0.1256, 0], ["Se", "4i", 0.1447, 0, 0.3309], ["Se", "4i", 0.3488, 0, 0.1341], ["Br", "8j", 0.2216, 0.2083, 0.7681]], "relaxed_in": "r²SCAN+rVV10", "starting_structure": "a measured one from the Crystallography Open Database"}, "ground_state": {"method": "r²SCAN+rVV10", "program": "dft", "energy_above_hull_meV_per_atom": 0, "magnetic_order": "none"}, "notes_on_the_results": {"notes": ["The direction of the lowest principal value lies along the normal to a and b.", "The conductivity would be 14% higher without four-phonon scattering, and 2% lower in the relaxation-time approximation.", "Our own correction for the longest sound waves, which phono3py's mesh samples poorly, gives 9% of the conductivity.", "The grains' walls are taken to scatter every phonon. The conductivity in grains includes 0.11 W/(m K) of tunnelling, which was calculated again with the walls' scattering added to the modes' widths. The values by axis within one grain include tunnelling.", "Tunnelling isn't calculated again for the mean values without four-phonon scattering and with one isotope of each element, but is held at 0.11 W/(m K).", "By the fitted force constants, the lowest optical mode at Γ is 60 cm⁻¹, with 61% of its kinetic energy on Se (31% on Se2 and 30% on Se1) and 39% on Br; and the lowest mode of the waves that double the cell, at q = (0, 0, 1/2), is 18 cm⁻¹, moving the atoms mostly along a, with 40% of its kinetic energy on Br, 37% on Se (19% on Se2 and 18% on Se1) and 23% on Nb. Under 40 cm⁻¹ the fit can be off by tens of cm⁻¹, and can hide a weak instability. A mode can be low because its atoms are heavy, so these shares needn't show which atom is held most loosely.", "A separate calculation of its harmonic spectrum, by frozen waves, found no imaginary mode at its own wavevectors.", "The remaining notes are on the crystal's structure and ground state.", "At its size, the gap in r²SCAN+rVV10 is typically 20 to 40% too narrow, by our tests, and can be under half the real one."]}, "run_times": {"this_property": ["Drawing of randomly displaced supercells: 2 s on 4 vCPUs (AMD EPYC).", "r²SCAN+rVV10 single point, 146 runs: from 9 s (30 atoms, 9 k-points) to 32 s (50 atoms, 12 k-points) on 16 vCPUs, summing to 35 min.", "r²SCAN DFPT permittivity and Born charges with their ground state (10 atoms, 100 k-points, further k-points of its own for the field's response): 40 s on 16 vCPUs (AMD EPYC).", "phono3py and FourPhonon, phonon Boltzmann transport with three-phonon scattering and randomly sampled four-phonon processes, after a fit of force constants to given forces (10 atoms, 990 three-phonon q-points): 5.5 min on 16 vCPUs (AMD EPYC).", "Together these used 11 vCPU-hours."]}}